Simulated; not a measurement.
{"series": "decomposition of an adsorbed fragment, as the crystal changes (reaction: SiH₂CH₃* → SiH(CH₃)* + H*; face: (001)-2×1; cover of the other sites: none; site: the two atoms of one dimer; other atom's group: H)", "what_changes": "the crystal", "about": "These values are gathered from the members' own records, and the series may have further members that aren't given here. A pair of members is compared in the methods that have both. The methods disagree on it if two put it in opposite orders, each by more than any stated margin, and it's otherwise too close to tell if one is within that margin. Signs are counted likewise. A percentage is null where the mean size is within the margin. Agreement between methods doesn't show that they're right.", "quantities": [{"quantity": "the barrier from the lowest earlier minimum on the surface to the saddle, in eV"}, {"quantity": "the largest rise on the whole way from the reactants to the products, any desorption included, in eV"}, {"quantity": "the reaction energy, in eV", "methods_and_checks": ["Plane-wave PAW DFT on slabs in the DFT code, with no zero-point terms. A learned potential proposed the structures, r²SCAN+rVV10 converged them, and any other method is a single point on those. This sort of step missed our check against measurements. Against a barrier that we estimated from the measured lifetime of SiH₃ on Si(001) and an assumed prefactor, with zero-point terms added and the lowest of our mechanisms, r²SCAN+rVV10 was 0.34 eV too low (36% of its size). On the same structures the error was 0.34 eV (37%) in HSE06-D3(BJ), 0.53 eV (56%) in rev-vdW-DF2, 0.40 eV (43%) in RPBE. RPBE has no dispersion term, so can put a state that dispersion binds, as it does a large adsorbed molecule, far too high. The methods' agreement is therefore also counted without it."], "members": [{"member": "Ge, at the two atoms of one dimer (Ge–SiH₂CH₃ and Ge–H)", "note": "Its own record lists a doubt.", "r²SCAN+rVV10": -0.2, "HSE06-D3(BJ)": -0.12, "rev-vdW-DF2": -0.02, "RPBE": -0.06}, {"member": "Si, at the two atoms of one dimer (Si–SiH₂CH₃ and Si–H)", "note": "Its own record lists a doubt. In one of its states a bare dimer is flat, and the methods disagree on what that costs.", "r²SCAN+rVV10": -0.88, "HSE06-D3(BJ)": -0.8, "rev-vdW-DF2": -0.73, "RPBE": -0.76}], "agreement": {"margin": 0.03, "all methods but RPBE": {"on_each_member's_sign": {"agree": 1, "disagree": 0, "too_close_to_tell": 1}, "on_each_pair's_order": {"agree": 1, "disagree": 0}}, "all methods": {"on_each_member's_sign": {"agree": 1, "disagree": 0, "too_close_to_tell": 1}, "on_each_pair's_order": {"agree": 1, "disagree": 0}}, "HSE06-D3(BJ) against r²SCAN+rVV10": {"on_each_member's_sign": {"agree": 2, "disagree": 0}, "on_each_pair's_order": {"agree": 1, "disagree": 0}, "mean_difference": 0.08, "mean_absolute_difference_as_percent_of_the_mean_size": 14.8, "mean_absolute_difference_in_changes_between_members_as_percent_of_their_mean_size": 0.0}, "rev-vdW-DF2 against r²SCAN+rVV10": {"on_each_member's_sign": {"agree": 1, "disagree": 0, "too_close_to_tell": 1}, "on_each_pair's_order": {"agree": 1, "disagree": 0}, "mean_difference": 0.165, "mean_absolute_difference_as_percent_of_the_mean_size": 30.6, "mean_absolute_difference_in_changes_between_members_as_percent_of_their_mean_size": 4.4}, "RPBE against r²SCAN+rVV10": {"on_each_member's_sign": {"agree": 2, "disagree": 0}, "on_each_pair's_order": {"agree": 1, "disagree": 0}, "mean_difference": 0.13, "mean_absolute_difference_as_percent_of_the_mean_size": 24.1, "mean_absolute_difference_in_changes_between_members_as_percent_of_their_mean_size": 2.9}}}]}